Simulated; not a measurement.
{"series": "Ions by the loss of X from Cu(SMe2)X, in the gas", "what_changes": "the ligand X", "about": "These values are gathered from the members' own records, and the series may have further members that aren't given here. A pair of members is compared in the methods that have both. The methods disagree on it if two put it in opposite orders, each by more than any stated margin, and it's otherwise too close to tell if one is within that margin. Signs are counted likewise. A percentage is null where the mean size is within the margin. Agreement between methods doesn't show that they're right.", "quantities": [{"quantity": "the threshold at 0 K of dissociative attachment, with the electron on what is lost, in eV", "methods_and_checks": ["A threshold is the least energy that an electron has to bring for the parts at rest, with no barrier or resonance calculated, and a negative one means that the step gives out energy. Single points in PySCF, in a triple-zeta basis with diffuse functions (quadruple zeta for CCSD(T)), on ωB97X-D3(BJ) structures, with a shared spin–orbit shift and, unless the value is vertical, zero-point energy. A member may never have been made. Each ion has the lowest form that any start reached. Other isomers weren't searched for, and may lie lower. Thresholds of attachment aren't checked against measurements."], "members": [{"member": "e⁻ + CuCp(SMe2) → Cu(SMe2) + Cp⁻ (X = Cp)", "ωB97M-V": 1.64, "PBE0-D3(BJ)": 1.55, "r²SCAN-D4": 1.7, "B2GP-PLYP-D3(BJ)": 1.73}, {"member": "e⁻ + CuCl(SMe2) → Cu(SMe2) + Cl⁻ (X = Cl)", "ωB97M-V": 1.41, "PBE0-D3(BJ)": 1.37, "r²SCAN-D4": 1.46, "B2GP-PLYP-D3(BJ)": 1.48, "CCSD(T)": 1.55}, {"member": "e⁻ + Cu(acac)(SMe2) → Cu(SMe2) + acac⁻ (X = acac, acetylacetonato)", "ωB97M-V": 1.46, "PBE0-D3(BJ)": 1.37, "r²SCAN-D4": 1.54, "B2GP-PLYP-D3(BJ)": 1.56}, {"member": "e⁻ + Cu(nacnac)(SMe2) → Cu(SMe2) + nacnac⁻ (X = nacnac, N,N'-dimethyl-2,4-pentanediiminato)", "ωB97M-V": 2.25, "PBE0-D3(BJ)": 2.23, "r²SCAN-D4": 2.39, "B2GP-PLYP-D3(BJ)": 2.49}], "agreement": {"margin": 0.05, "all methods": {"on_each_member's_sign": {"agree": 4, "disagree": 0}, "on_each_pair's_order": {"agree": 5, "disagree": 0, "too_close_to_tell": 1}}, "PBE0-D3(BJ) against ωB97M-V": {"on_each_member's_sign": {"agree": 4, "disagree": 0}, "on_each_pair's_order": {"agree": 5, "disagree": 0, "too_close_to_tell": 1}, "mean_difference": -0.06, "mean_absolute_difference_as_percent_of_the_mean_size": 3.6, "mean_absolute_difference_in_changes_between_members_as_percent_of_their_mean_size": 9.6}, "r²SCAN-D4 against ωB97M-V": {"on_each_member's_sign": {"agree": 4, "disagree": 0}, "on_each_pair's_order": {"agree": 5, "disagree": 0, "too_close_to_tell": 1}, "mean_difference": 0.0825, "mean_absolute_difference_as_percent_of_the_mean_size": 4.9, "mean_absolute_difference_in_changes_between_members_as_percent_of_their_mean_size": 10.7}, "B2GP-PLYP-D3(BJ) against ωB97M-V": {"on_each_member's_sign": {"agree": 4, "disagree": 0}, "on_each_pair's_order": {"agree": 5, "disagree": 0, "too_close_to_tell": 1}, "mean_difference": 0.125, "mean_absolute_difference_as_percent_of_the_mean_size": 7.4, "mean_absolute_difference_in_changes_between_members_as_percent_of_their_mean_size": 19.3}}}, {"quantity": "the threshold at 0 K of dissociative ionisation, in eV", "methods_and_checks": ["A threshold is the least energy that an electron has to bring for the parts at rest, with no barrier or resonance calculated, and a negative one means that the step gives out energy. Single points in PySCF, in a triple-zeta basis with diffuse functions (quadruple zeta for CCSD(T)), on ωB97X-D3(BJ) structures, with a shared spin–orbit shift and, unless the value is vertical, zero-point energy. A member may never have been made. Each ion has the lowest form that any start reached. Other isomers weren't searched for, and may lie lower. The check that follows covers only the members that are marked as within it. On 16 measured thresholds of dissociative ionisation (of halomethanes, three hydrides and three carbonyls), ωB97M-V is off by a mean of 0.25 eV (2.1%), which passes the limit of 3% that was set beforehand, as do its trends."], "members": [{"member": "e⁻ + CuCp(SMe2) → Cu(SMe2)⁺ + Cp + 2 e⁻ (X = Cp)", "ωB97M-V": 8.96, "PBE0-D3(BJ)": 8.94, "r²SCAN-D4": 9.24, "B2GP-PLYP-D3(BJ)": 9.16}, {"member": "e⁻ + CuCl(SMe2) → Cu(SMe2)⁺ + Cl + 2 e⁻ (X = Cl)", "ωB97M-V": 10.53, "PBE0-D3(BJ)": 10.55, "r²SCAN-D4": 10.88, "B2GP-PLYP-D3(BJ)": 10.59, "CCSD(T)": 10.69}, {"member": "e⁻ + Cu(acac)(SMe2) → Cu(SMe2)⁺ + acac + 2 e⁻ (X = acac, acetylacetonato)", "ωB97M-V": 9.7, "PBE0-D3(BJ)": 9.71, "r²SCAN-D4": 10.09, "B2GP-PLYP-D3(BJ)": 9.97}, {"member": "e⁻ + Cu(nacnac)(SMe2) → Cu(SMe2)⁺ + nacnac + 2 e⁻ (X = nacnac, N,N'-dimethyl-2,4-pentanediiminato)", "note": "In the reference determinant of B2GP-PLYP-D3(BJ), nacnac is a mixture of spins (⟨S²⟩ is 0.94, against 0.75 for a pure doublet), which makes B2GP-PLYP-D3(BJ) less sure.", "ωB97M-V": 9.49, "PBE0-D3(BJ)": 9.54, "r²SCAN-D4": 9.9, "B2GP-PLYP-D3(BJ)": 9.94}], "agreement": {"margin": 0.05, "all methods": {"on_each_member's_sign": {"agree": 4, "disagree": 0}, "on_each_pair's_order": {"agree": 5, "disagree": 0, "too_close_to_tell": 1}}, "PBE0-D3(BJ) against ωB97M-V": {"on_each_member's_sign": {"agree": 4, "disagree": 0}, "on_each_pair's_order": {"agree": 6, "disagree": 0}, "mean_difference": 0.015, "mean_absolute_difference_as_percent_of_the_mean_size": 0.3, "mean_absolute_difference_in_changes_between_members_as_percent_of_their_mean_size": 4.5}, "r²SCAN-D4 against ωB97M-V": {"on_each_member's_sign": {"agree": 4, "disagree": 0}, "on_each_pair's_order": {"agree": 6, "disagree": 0}, "mean_difference": 0.358, "mean_absolute_difference_as_percent_of_the_mean_size": 3.7, "mean_absolute_difference_in_changes_between_members_as_percent_of_their_mean_size": 8.7}, "B2GP-PLYP-D3(BJ) against ωB97M-V": {"on_each_member's_sign": {"agree": 4, "disagree": 0}, "on_each_pair's_order": {"agree": 5, "disagree": 0, "too_close_to_tell": 1}, "mean_difference": 0.245, "mean_absolute_difference_as_percent_of_the_mean_size": 2.5, "mean_absolute_difference_in_changes_between_members_as_percent_of_their_mean_size": 25.2}}}, {"quantity": "the threshold at 0 K of dissociative attachment, with the electron on what remains, in eV", "methods_and_checks": ["A threshold is the least energy that an electron has to bring for the parts at rest, with no barrier or resonance calculated, and a negative one means that the step gives out energy. Single points in PySCF, in a triple-zeta basis with diffuse functions (quadruple zeta for CCSD(T)), on ωB97X-D3(BJ) structures, with a shared spin–orbit shift and, unless the value is vertical, zero-point energy. A member may never have been made. Each ion has the lowest form that any start reached. Other isomers weren't searched for, and may lie lower. Thresholds of attachment aren't checked against measurements."], "members": [{"member": "e⁻ + CuCp(SMe2) → Cu(SMe2)⁻ (rearranged) + Cp (X = Cp)", "note": "Cu(SMe2)⁻ has 1 stretched or broken C–S bond (4.16 Å) and 1 new Cu–C contact at a bonding distance (1.96 Å). So this value isn't comparable with an intact ion's. That form came from a start with a ligand already split, which anions with most other ligands didn't have.", "ωB97M-V": 0.21, "PBE0-D3(BJ)": 0.26, "r²SCAN-D4": 0.16, "B2GP-PLYP-D3(BJ)": 0.29}, {"member": "e⁻ + CuCl(SMe2) → Cu(SMe2)⁻ (rearranged) + Cl (X = Cl)", "note": "Cu(SMe2)⁻ has 1 stretched or broken C–S bond (4.16 Å) and 1 new Cu–C contact at a bonding distance (1.96 Å). So this value isn't comparable with an intact ion's. That form came from a start with a ligand already split, which anions with most other ligands didn't have.", "ωB97M-V": 1.78, "PBE0-D3(BJ)": 1.87, "r²SCAN-D4": 1.8, "B2GP-PLYP-D3(BJ)": 1.72, "CCSD(T)": 1.69}, {"member": "e⁻ + Cu(acac)(SMe2) → Cu(SMe2)⁻ (rearranged) + acac (X = acac, acetylacetonato)", "note": "Cu(SMe2)⁻ has 1 stretched or broken C–S bond (4.16 Å) and 1 new Cu–C contact at a bonding distance (1.96 Å). So this value isn't comparable with an intact ion's. That form came from a start with a ligand already split, which anions with most other ligands didn't have.", "ωB97M-V": 0.95, "PBE0-D3(BJ)": 1.03, "r²SCAN-D4": 1.01, "B2GP-PLYP-D3(BJ)": 1.1}, {"member": "e⁻ + Cu(nacnac)(SMe2) → Cu(SMe2)⁻ (rearranged) + nacnac (X = nacnac, N,N'-dimethyl-2,4-pentanediiminato)", "note": "Cu(SMe2)⁻ has 1 stretched or broken C–S bond (4.16 Å) and 1 new Cu–C contact at a bonding distance (1.96 Å). So this value isn't comparable with an intact ion's. That form came from a start with a ligand already split, which anions with most other ligands didn't have. In the reference determinant of B2GP-PLYP-D3(BJ), nacnac is a mixture of spins (⟨S²⟩ is 0.94, against 0.75 for a pure doublet), which makes B2GP-PLYP-D3(BJ) less sure.", "ωB97M-V": 0.73, "PBE0-D3(BJ)": 0.86, "r²SCAN-D4": 0.82, "B2GP-PLYP-D3(BJ)": 1.07}], "agreement": {"margin": 0.05, "all methods": {"on_each_member's_sign": {"agree": 4, "disagree": 0}, "on_each_pair's_order": {"agree": 5, "disagree": 0, "too_close_to_tell": 1}}, "PBE0-D3(BJ) against ωB97M-V": {"on_each_member's_sign": {"agree": 4, "disagree": 0}, "on_each_pair's_order": {"agree": 6, "disagree": 0}, "mean_difference": 0.0875, "mean_absolute_difference_as_percent_of_the_mean_size": 9.5, "mean_absolute_difference_in_changes_between_members_as_percent_of_their_mean_size": 5.1}, "r²SCAN-D4 against ωB97M-V": {"on_each_member's_sign": {"agree": 4, "disagree": 0}, "on_each_pair's_order": {"agree": 6, "disagree": 0}, "mean_difference": 0.03, "mean_absolute_difference_as_percent_of_the_mean_size": 6.0, "mean_absolute_difference_in_changes_between_members_as_percent_of_their_mean_size": 9.3}, "B2GP-PLYP-D3(BJ) against ωB97M-V": {"on_each_member's_sign": {"agree": 4, "disagree": 0}, "on_each_pair's_order": {"agree": 5, "disagree": 0, "too_close_to_tell": 1}, "mean_difference": 0.128, "mean_absolute_difference_as_percent_of_the_mean_size": 17.2, "mean_absolute_difference_in_changes_between_members_as_percent_of_their_mean_size": 25.8}}}]}